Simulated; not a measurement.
{"material": "amorphous SiO₂/largely crystalline HfO₂ with an oxide layer of 50% Dy and 50% Mg", "family": "dipole layers between amorphous silica and largely crystalline hafnia", "design": {"dopant": "Mg", "codopant": "Dy", "share": 50}, "added_cations_1e14_per_cm2": {"Dy": 3.63, "Mg": 3.63}, "method": "Learned potentials made this structure. NEP89 quenched the two films, and PET-MAD relaxed them, and then, with every mass set to 25 u, melted the middle of the stack at 5000 K, held it at 3200 K for 4.5 ps, cooled it to 1400 K in 9 ps and then to 100 K, and relaxed it. r²SCAN in our DFT code at 500 eV (PAW, Γ point, dipole correction) then relaxed it for up to 12 steps, towards 0.12 eV/Å. Atoms tagged 0 stayed where the potentials put them, and those tagged 2 moved as one body. The undoped stacks' and crystalline oxides' values were calculated beforehand in our DFT code, with the same PAW files. A threshold shift is the vacuum step of a blank, which is the same stack with a layer of HfO₂, less this stack's. The learned potential is poor for open 4f shells, so it melted Y in place of Dy, and only the DFT relaxation tells the two apart. There Dy is trivalent, with its 4f electrons held in the core, so their levels are left out of the gap.", "check_against_measurements": "This method missed its check: for six elements, differences between mean shifts were 0.32 V off, where 0.25 was allowed and predicting no change gives 0.44. That supports a large change's direction, and not its size. The other quantities are unchecked. Measured with Dy alone, in other stacks: about −0.25 V from a 1 nm cap, of which an unknown share reached the interface (Van Elshocht et al., Journal of Vacuum Science and Technology B 27, 209, 2009).", "limits": "There is no silicon channel, gate metal or fixed charge, and the layer was put at the interface by hand. The potentials have no explicit long-range electrostatics. PET-MAD's energies favour large dipoles more than r²SCAN's do, so it probably exaggerates differences between layers. The slab's free faces can set its gap. The melt's height is fixed by an assumed volume for each oxide, which the added thickness mostly repeats.", "note": "This is one small glass. Its step scatters from glass to glass by 0.6 to 1.2 V, depending on the layer, so only the mean of many is a prediction. A state's shares are as our DFT code divides it among the atoms, and another division would give other shares.", "caution": "Some of these results are doubtful; see the notes after them.", "zero_of_the_shifts": "The blank only adds HfO₂ to HfO₂, which should shift nothing, yet its vacuum step lies 0.26 ± 0.05 V from that of the stack with no layer, for an unknown cause. So the zero of these shifts is unsure by about that much, and those from the blank were mostly more negative than the measured ones.", "threshold_shift_of_all_cells_V": {"mean": -0.388, "standard_error": 0.078, "cells": 128, "mean_from_the_stack_with_no_layer": -0.124}, "r2SCAN": {"vacuum_step_hafnia_less_silica_eV": -0.787, "slab_gap_eV": 4.014, "highest_filled_state_shares": {"O": 0.96, "Si": 0.0, "Hf": 0.04, "Dy": 0.0, "Mg": 0.0}, "lowest_empty_state_shares": {"O": 0.52, "Si": 0.03, "Hf": 0.23, "Dy": 0.2, "Mg": 0.02}, "threshold_shift_V": -0.188, "largest_force_left_eV_per_angstrom": 0.096, "dopants": {"Dy": {"effective_coordination_number": 5.34, "oxygen_bond_angstrom": 2.236, "share_of_its_oxygens_on_Si": 0.4, "share_of_its_oxygens_on_Hf": 0.7}, "Mg": {"effective_coordination_number": 4.08, "oxygen_bond_angstrom": 2.002, "share_of_its_oxygens_on_Si": 0.56, "share_of_its_oxygens_on_Hf": 0.5}}, "Si_O_Si_bridges": 43, "oxygens_on_one_Si": 11, "O_O_bonds": 0}, "structure_from_the_learned_potentials": {"cell_angstrom": [10.5, 10.5, 29.0], "elements": "O O O O O O Si O Si Si Si O O O O O Si Si Si O O O O O O Si Si Si O O O Si O O O O Si O O O O Si O O O O Si Si O O Si Si O O Si O O O O O Si Si Si Si O O O Si O O O Si O O Hf O O Hf O Hf O O O Hf O Hf O O O O Hf O Hf Hf Hf Hf O O O O O O Hf O O O Hf O Hf O O O O Hf O O Hf Hf O O O Hf O O Hf O Hf O O O Hf Hf O O O Hf Hf O O O O Hf O O Dy Dy Mg Mg O Dy O O O O O Mg Dy O Mg O O O", "tags": "101110011011010001010010011000100001011110010000100011110011111001010101211122122221221112212111211211222111121122221212211221122111221221112221111111111111111111", "positions_angstrom": [[7.896, 2.579, 10.068], [5.072, 6.774, 6.659], [5.845, 6.277, 10.236], [9.246, 3.265, 12.231], [1.538, 8.253, 12.0], [7.881, 7.636, 6.322], [1.552, 8.604, 6.664], [7.78, 8.209, 10.939], [4.3, 5.836, 9.905], [4.148, 9.952, 6.497], [8.063, 9.758, 11.572], [5.308, 8.938, 10.431], [2.979, 3.093, 6.566], [3.838, 0.92, 12.97], [3.766, 5.393, 8.389], [9.77, 1.144, 8.754], [4.413, 2.364, 6.798], [6.156, 8.663, 13.957], [8.202, 1.289, 9.157], [4.238, 4.577, 11.01], [1.189, 4.68, 8.148], [5.832, 3.13, 6.49], [3.444, 7.056, 10.5], [2.469, 7.542, 7.529], [9.342, 5.638, 5.601], [1.976, 6.934, 11.15], [2.723, 1.268, 11.89], [9.357, 4.074, 6.047], [6.7, 7.83, 8.513], [0.802, 9.751, 7.528], [1.036, 6.82, 9.872], [0.252, 5.694, 9.009], [4.373, 0.968, 5.949], [9.897, 6.681, 8.009], [2.63, 5.498, 6.066], [6.89, 9.633, 12.811], [3.447, 0.871, 8.951], [8.29, 1.006, 12.231], [0.67, 9.787, 10.048], [6.511, 3.1, 12.26], [10.289, 5.404, 13.155], [7.42, 2.819, 6.77], [1.883, 1.278, 8.768], [0.602, 3.316, 14.668], [0.444, 3.66, 5.96], [4.423, 2.023, 8.386], [1.805, 4.212, 6.691], [0.62, 0.262, 8.767], [4.613, 8.82, 13.489], [3.784, 10.035, 8.089], [9.432, 7.019, 6.468], [6.34, 7.835, 6.936], [2.336, 2.831, 11.682], [10.08, 4.891, 10.294], [6.438, 7.917, 10.088], [2.09, 5.548, 12.027], [8.34, 2.939, 5.361], [7.462, 1.465, 7.703], [9.534, 5.188, 15.76], [3.532, 0.651, 10.574], [3.046, 4.238, 12.126], [9.422, 4.888, 11.823], [0.197, 4.943, 14.657], [3.541, 6.37, 7.114], [8.438, 3.956, 7.446], [7.817, 10.486, 10.048], [2.795, 9.296, 5.792], [7.843, 2.486, 11.7], [5.598, 9.187, 6.372], [9.624, 9.48, 12.164], [0.24, 7.899, 5.925], [0.632, 9.565, 11.628], [7.835, 3.162, 21.62], [1.316, 0.461, 12.252], [10.205, 7.956, 18.167], [9.9, 10.072, 18.037], [7.834, 10.163, 21.621], [3.996, 1.408, 22.118], [6.263, 4.56, 16.377], [1.33, 6.657, 23.213], [7.878, 1.41, 23.578], [10.362, 6.659, 21.819], [10.362, 3.159, 21.821], [2.964, 10.033, 19.527], [2.625, 4.908, 23.589], [1.331, 3.157, 23.213], [0.529, 8.142, 16.428], [2.087, 0.798, 18.135], [1.547, 8.664, 18.944], [7.878, 4.91, 23.576], [6.585, 3.157, 23.207], [3.818, 5.154, 19.795], [9.248, 4.908, 22.105], [7.46, 3.308, 19.626], [3.974, 1.797, 17.93], [8.32, 10.223, 19.383], [0.184, 1.408, 23.633], [5.711, 2.888, 18.461], [3.888, 8.306, 20.011], [5.438, 1.407, 23.639], [1.643, 5.443, 15.295], [8.7, 1.551, 20.009], [1.331, 10.157, 23.213], [0.184, 4.909, 23.635], [2.584, 6.661, 21.632], [6.067, 6.953, 17.731], [4.915, 5.118, 18.023], [6.079, 9.489, 15.421], [2.615, 3.422, 15.306], [10.361, 10.157, 21.822], [6.436, 5.122, 19.502], [8.09, 8.519, 16.866], [5.109, 10.158, 21.826], [6.585, 6.656, 23.206], [2.625, 1.411, 23.59], [5.438, 8.406, 23.638], [1.217, 10.186, 16.608], [9.248, 1.408, 22.106], [0.819, 6.202, 18.711], [2.583, 3.162, 21.63], [7.836, 6.661, 21.62], [2.625, 6.756, 19.428], [7.222, 0.378, 17.786], [2.626, 8.41, 23.587], [3.997, 8.407, 22.116], [2.728, 9.16, 15.819], [7.436, 6.876, 19.519], [5.438, 4.907, 23.638], [7.877, 8.409, 23.575], [8.104, 1.71, 15.318], [6.115, 9.08, 17.491], [6.833, 2.617, 16.536], [0.184, 8.406, 23.635], [5.109, 3.157, 21.826], [8.348, 3.184, 17.835], [6.585, 10.156, 23.208], [9.249, 8.407, 22.105], [8.978, 4.699, 19.985], [3.395, 3.696, 17.161], [9.124, 8.313, 19.964], [5.109, 6.657, 21.824], [3.996, 4.907, 22.117], [2.583, 10.164, 21.631], [6.724, 8.804, 19.429], [9.984, 4.635, 18.056], [4.098, 0.04, 14.964], [8.616, 10.401, 16.324], [6.295, 4.923, 11.731], [8.024, 5.563, 11.837], [9.744, 1.6, 13.886], [6.782, 7.228, 14.215], [2.421, 1.473, 15.636], [5.079, 1.71, 16.161], [8.754, 6.396, 18.053], [3.904, 1.323, 19.938], [4.848, 9.955, 11.89], [7.616, 6.412, 16.01], [3.559, 3.994, 13.634], [2.254, 7.231, 16.097], [4.428, 10.179, 17.91], [10.326, 0.154, 15.312], [3.434, 6.516, 17.567]]}, "structure_after_r2SCAN": {"cell_angstrom": [10.5, 10.5, 29.0], "elements": "O O O O O O Si O Si Si Si O O O O O Si Si Si O O O O O O Si Si Si O O O Si O O O O Si O O O O Si O O O O Si Si O O Si Si O O Si O O O O O Si Si Si Si O O O Si O O O Si O O Hf O O Hf O Hf O O O Hf O Hf O O O O Hf O Hf Hf Hf Hf O O O O O O Hf O O O Hf O Hf O O O O Hf O O Hf Hf O O O Hf O O Hf O Hf O O O Hf Hf O O O Hf Hf O O O O Hf O O Dy Dy Mg Mg O Dy O O O O O Mg Dy O Mg O O O", "tags": "101110011011010001010010011000100001011110010000100011110011111001010101211122122221221112212111211211222111121122221212211221122111221221112221111111111111111111", "positions_angstrom": [[7.855, 2.584, 10.043], [5.072, 6.774, 6.659], [5.839, 6.303, 10.244], [9.214, 3.292, 12.182], [1.528, 8.253, 11.994], [7.881, 7.636, 6.322], [1.552, 8.604, 6.664], [7.796, 8.221, 10.924], [4.305, 5.857, 9.893], [4.148, 9.952, 6.497], [8.063, 9.781, 11.545], [5.316, 8.958, 10.4], [2.979, 3.093, 6.566], [3.858, 0.992, 12.928], [3.766, 5.393, 8.389], [9.77, 1.144, 8.754], [4.413, 2.364, 6.798], [6.101, 8.657, 13.838], [8.202, 1.289, 9.157], [4.248, 4.579, 10.965], [1.189, 4.68, 8.148], [5.832, 3.13, 6.49], [3.441, 7.075, 10.477], [2.469, 7.542, 7.529], [9.342, 5.638, 5.601], [1.979, 6.943, 11.135], [2.723, 1.294, 11.868], [9.357, 4.074, 6.047], [6.7, 7.83, 8.513], [0.802, 9.751, 7.528], [1.025, 6.822, 9.87], [0.252, 5.694, 9.009], [4.373, 0.968, 5.949], [9.897, 6.681, 8.009], [2.63, 5.498, 6.066], [6.875, 9.658, 12.748], [3.447, 0.871, 8.951], [8.282, 1.022, 12.166], [0.681, 9.784, 10.042], [6.485, 3.112, 12.25], [10.29, 5.455, 13.039], [7.42, 2.819, 6.77], [1.883, 1.278, 8.768], [0.61, 3.326, 14.487], [0.444, 3.66, 5.96], [4.423, 2.023, 8.386], [1.805, 4.212, 6.691], [0.62, 0.262, 8.767], [4.567, 8.86, 13.368], [3.784, 10.035, 8.089], [9.432, 7.019, 6.468], [6.34, 7.835, 6.936], [2.319, 2.847, 11.625], [10.051, 4.881, 10.247], [6.446, 7.926, 10.088], [2.101, 5.548, 11.986], [8.34, 2.939, 5.361], [7.462, 1.465, 7.703], [9.52, 5.156, 15.607], [3.531, 0.649, 10.562], [3.055, 4.242, 12.068], [9.385, 4.906, 11.762], [0.198, 4.944, 14.522], [3.541, 6.37, 7.114], [8.438, 3.956, 7.446], [7.811, 10.476, 10.012], [2.795, 9.296, 5.792], [7.815, 2.508, 11.676], [5.598, 9.187, 6.372], [9.626, 9.513, 12.152], [0.24, 7.899, 5.925], [0.636, 9.569, 11.622], [7.851, 3.207, 21.404], [1.329, 0.47, 12.231], [10.207, 7.958, 17.95], [9.907, 10.094, 17.844], [7.85, 10.208, 21.405], [4.012, 1.453, 21.901], [6.286, 4.588, 16.182], [1.347, 6.702, 22.996], [7.895, 1.455, 23.362], [10.379, 6.704, 21.603], [10.378, 3.204, 21.605], [2.975, 10.087, 19.318], [2.642, 4.953, 23.373], [1.347, 3.202, 22.997], [0.475, 8.118, 16.196], [2.085, 0.893, 17.987], [1.595, 8.735, 18.604], [7.894, 4.955, 23.36], [6.602, 3.202, 22.991], [3.831, 5.207, 19.584], [9.264, 4.953, 21.889], [7.488, 3.345, 19.419], [4.007, 1.854, 17.766], [8.339, 10.257, 19.188], [0.201, 1.453, 23.417], [5.745, 2.919, 18.267], [3.896, 8.358, 19.79], [5.455, 1.452, 23.422], [1.634, 5.439, 15.165], [8.716, 1.588, 19.794], [1.348, 10.202, 22.997], [0.2, 4.954, 23.419], [2.601, 6.706, 21.415], [6.089, 6.97, 17.543], [4.937, 5.154, 17.829], [6.051, 9.471, 15.293], [2.616, 3.434, 15.186], [10.377, 10.202, 21.606], [6.451, 5.147, 19.301], [8.074, 8.532, 16.688], [5.125, 10.203, 21.61], [6.601, 6.702, 22.99], [2.642, 1.456, 23.374], [5.454, 8.452, 23.422], [1.21, 10.204, 16.5], [9.265, 1.453, 21.889], [0.827, 6.248, 18.55], [2.6, 3.207, 21.414], [7.852, 6.706, 21.404], [2.65, 6.806, 19.207], [7.221, 0.403, 17.6], [2.642, 8.455, 23.371], [4.014, 8.452, 21.9], [2.7, 9.172, 15.699], [7.468, 6.88, 19.317], [5.454, 4.952, 23.422], [7.894, 8.454, 23.359], [8.134, 1.715, 15.141], [6.111, 9.089, 17.35], [6.859, 2.64, 16.342], [0.2, 8.451, 23.419], [5.126, 3.202, 21.61], [8.372, 3.219, 17.63], [6.602, 10.201, 22.991], [9.265, 8.452, 21.889], [8.989, 4.752, 19.771], [3.395, 3.737, 17.009], [9.151, 8.342, 19.75], [5.126, 6.702, 21.608], [4.012, 4.952, 21.901], [2.6, 10.209, 21.415], [6.754, 8.819, 19.252], [10.036, 4.637, 17.867], [4.09, 0.053, 14.897], [8.61, 10.399, 16.14], [6.248, 4.955, 11.79], [7.988, 5.579, 11.784], [9.806, 1.589, 13.761], [6.68, 7.197, 14.05], [2.388, 1.495, 15.49], [5.08, 1.783, 15.968], [8.777, 6.394, 17.836], [3.96, 1.347, 19.745], [4.864, 10.03, 11.824], [7.624, 6.421, 15.83], [3.618, 4.015, 13.552], [2.232, 7.25, 15.915], [4.427, 10.242, 17.672], [10.338, 0.145, 15.178], [3.457, 6.549, 17.358]]}, "notes_on_the_results": {"known_limit": "Where our DFT code holds a lanthanide's 4f shell in the core, it uses pslibrary's PAW files with an added f projector. That projector was set by agreement with VASP, so a repeat in VASP isn't wholly independent. "}, "run_times": ["melt and quench of 2 cells with the learned potential PET-MAD, 64 runs (162 atoms): 2,444 to 7,464 s each on 4 vCPUs (AMD EPYC, Intel Xeon).", "r²SCAN relaxation in our DFT code, 128 runs (162 atoms): 111 to 1,557 s each on 16 vCPUs (AMD EPYC, Intel Xeon).", "HSE06 single point in our DFT code, 4 runs (162 atoms): 434 to 1,188 s each on 16 vCPUs (AMD EPYC, Intel Xeon)."]}